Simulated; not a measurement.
{"formula": "TaCoRu2", "space_group": "P4/mmm", "property": "plasma frequency and Fermi velocity", "method": {"name": "r²SCAN", "program": "The DFT code and BoltzTraP2 26.3.1", "known_error": "In our tests on 28 metals, its plasma frequencies missed the measured ones by 13% in the median and were mostly too high, most of all in the magnets Fe and FeSn, at 1.7 and 2.6 times the measured."}, "notes": ["BoltzTraP2 interpolated the bands from 5508 irreducible k-points. The sums over the Fermi surface are at 300 K, without spin–orbit coupling, averaged over magnetic domains. The plasma frequency is Drude's, unscreened. All electrons are taken to have one mean free path λ, which isn't calculated. Correlations that make electrons heavier are left out.", "These are the figures of the magnetic order that is given, and can change much with that order.", "The remaining notes are on the crystal's structure and ground state.", "r²SCAN puts the magnetic metals Cr, Fe and Co too low in energy beside many of their compounds, so one that has been made can seem unstable, most of all where that element is among its competing phases.", "r²SCAN can give a metal moments that are too large, or that the real one lacks, and can choose the wrong order."], "caution": "The crystal's structure or ground state is in some doubt; see the notes after the results.", "structure": {"cell": {"a": 3.845, "c": 3.732}, "sites": [["Ta", "1a", 0, 0, 0], ["Co", "1c", 0.5, 0.5, 0], ["Ru", "2e", 0, 0.5, 0.5]], "relaxed_in": "r²SCAN", "starting_structure": "a calculated one from the Alexandria database"}, "values": {"plasma_frequency_eV": 5.29, "rms_fermi_velocity_1e5_m_per_s": 4.01, "resistivity_times_mean_free_path_1e-16_ohm_m2": 7.73, "lowest_plasma_frequency_eV": 5.02, "highest_plasma_frequency_eV": 5.79, "resistivity_times_mean_free_path_along_best_axis_1e-16_ohm_m2": 6.32, "resistivity_times_mean_free_path_along_worst_axis_1e-16_ohm_m2": 8.71}, "ground_state": {"method": "r²SCAN", "program": "dft", "energy_above_hull_meV_per_atom": 98, "magnetic_order": "antiferromagnetic"}, "notes_on_the_results": {"notes": ["The plasma frequency is 5.02 eV in the ab plane and 5.79 along c, with a root mean square of 5.29. On their own k-mesh, these sums have 0.92 states per eV and atom at the Fermi level.", "The resistivity times λ is 8.71 × 10⁻¹⁶ Ω m² in the ab plane and 6.32 along c, with a harmonic mean of 7.73.", "The remaining notes are on the crystal's structure and ground state.", "In its magnetic order, a distortion strains the crystal by up to 0.5%, which is averaged out in the structure that is given."]}, "run_times": {"this_property": ["r²SCAN single point with band energies, 21 runs (8 atoms, 1,872 k-points, spin-polarised): from 36 s (bands at 125 k-points) to 55 s (bands at 320 k-points) on 16 vCPUs (AMD EPYC), summing to 16 min.", "BoltzTraP2, band interpolation and Boltzmann transport, 4 runs (8 atoms): from 9 s (20 bands, 125 irreducible k-points) to 46 s (22 bands, 2,047 irreducible k-points) on 4 vCPUs (AMD EPYC), summing to 81 s.", "BoltzTraP2, band interpolation and Boltzmann transport (8 atoms, 22 bands, 5,508 irreducible k-points): 2.5 min on 32 vCPUs (AMD EPYC).", "Together these used 5.7 vCPU-hours."]}}